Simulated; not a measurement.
{"material": "amorphous Si₉₃Al₇ oxynitride with 6% N", "family": "silicate, aluminate and oxynitride glasses", "design": {"Al": 7, "Mg": 0, "Sr": 0, "La": 0, "Y": 0, "Sc": 0, "Ta": 0, "Ti": 0, "nitrogen": 6}, "nominal_atomic_percent": {"Si": 31.98, "Al": 2.41, "O": 61.67, "N": 3.94}, "method": "A learned potential (a NEP fitted to r²SCAN) cooled 16 melts of about 400 atoms from 4148 K at 7 K/ps in LAMMPS. Anions were kept from pairing in the melts, and any percentage of N in the name is of the anions. The densities and neighbours are the potential's, at 300 K, over the 16 that stayed amorphous. The mean coordination counts the anions around a cation, which lie within 2.4 Å of Al and 2.1 Å of Si, or 0.1 Å more for nitrogen. The neighbours are counted in the same way. The rest are means over small cells, which the potential quenched faster. r²SCAN in the DFT code relaxed the atoms without spin, in a cell whose volume the potential had set, and HSE06 was run on the result. A gap lies between a cell's highest filled and lowest empty levels at Γ, so tail and defect states count. The formation energy is from the elements' crystals and O₂ and N₂ molecules, with no correction. The quench is many orders of magnitude faster than any real melt's, and the glass has no hydrogen or pores, so a deposited film may be denser or lighter. This composition may crystallise, unmix or lose nitrogen when it is really melted.", "check_against_measurements": {"summary": "This method's density was compared with 56 measurements on bulk silicate, aluminate and oxynitride glasses, of which 23 were new after the potential's last refit. It was 4% low on average and 11% low at worst, in the only glass with Ta, and a change between two glasses was off by 3.7% (root mean square). Only one glass had Ti, and every one with nitrogen also had Mg, Sr, Sc, Y or La. The number density is the same quantity over the known mean mass, so it has the same errors. No deposited film was compared, and nor was any gap, formation energy or coordination number.", "properties": {"density": {"bar": "met", "least_change_taken_as_resolved": "8%"}, "number density": {"bar": "met", "least_change_taken_as_resolved": "8%"}}}, "density_g_per_cm3": {"mean": 2.287, "standard_error": 0.014}, "atoms_per_nm3": {"mean": 68.676, "standard_error": 0.414}, "mean_coordination": {"mean": 3.992, "standard_error": 0.003}, "formation_energy_ev_per_atom": {"mean": -2.77, "standard_error": 0.012}, "r2scan_gap_ev": {"mean": 4.667, "standard_error": 0.434}, "hse06_gap_ev": {"mean": 5.649, "standard_error": 0.456}, "each_glass_density_g_per_cm3": [2.318, 2.192, 2.336, 2.265, 2.344, 2.264, 2.325, 2.284, 2.165, 2.28, 2.341, 2.284, 2.297, 2.219, 2.33, 2.342], "neighbours": {"Al": {"O": {"number": 3.656, "distance_angstrom": 1.785}, "N": {"number": 0.318, "distance_angstrom": 1.877}}, "Si": {"O": {"number": 3.653, "distance_angstrom": 1.627}, "N": {"number": 0.34, "distance_angstrom": 1.729}}}, "small_cells": {"asked": 6, "relaxed": 6, "with_hse06": 6, "whose_relaxation_ended_early": 0, "with_crystalline_order": 0}, "run_times": ["a learned potential's quench at 7 K/ps in LAMMPS, 4 melts to a run, 4 runs (399 to 401 atoms): 2,373 to 4,069 s each on 4 vCPUs (AMD EPYC).", "a learned potential's quench of 6 small cells in LAMMPS (79 atoms): 248 s on 4 vCPUs (AMD EPYC).", "r²SCAN relaxation, 6 runs (79 to 81 atoms): 26 to 61 s each on 16 vCPUs (Intel Xeon).", "r²SCAN single point, 6 runs (79 to 81 atoms): 6 to 21 s each on 16 vCPUs (Intel Xeon).", "HSE06 single point, 6 runs (79 to 81 atoms): 19 to 31 s each on 16 vCPUs (AMD EPYC, Intel Xeon)."]}